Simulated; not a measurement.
{"formula": "Li2ZnAt4", "space_group": "I-42m", "property": "refractive index and optical absorption", "method": {"name": "r²SCAN+rVV10 by independent particles, moved to HSE06's gap, without excitons, local fields, phonons or spin–orbit coupling", "program": "dft", "known_error": "In our tests on 54 crystals with direct gaps over 1.2 eV, it missed the refractive index measured below the gap by 3% on average, while Abbe numbers were about a quarter too high, and absorption near the edge was often only half the measured."}, "notes": ["The onsets rest on HSE06's gap, which is too narrow in such halides, and leave out excitons, which lower a real edge and so take back part of that error. In our tests on five, that gap lay from 1.5 eV under the measured edge of absorption to 0.3 above it.", "The remaining notes are on the crystal's structure and ground state.", "Nearly all the compounds of At from which the hull is built are copies of like elements' compounds, so a missing competing phase is likelier than usual.", "Spin–orbit coupling, left out unless a result names it, is strong in At. In our r²SCAN tests it raised four astatides' formation energies by 0.2 eV per At atom, lowered KAtF₄'s by as much, and narrowed the astatides' gaps by up to 0.9 eV.", "The gap in r²SCAN+rVV10 is typically 20 to 30% too narrow, by our tests.", "With spin–orbit coupling a gap in r²SCAN+rVV10 is usually too narrow, so it needn't be nearer the real one than the gap without."], "caution": "Some of these results are doubtful; see the notes after them.", "values": {"refractive_index_at_long_wavelengths": 2.08, "electronic_permittivity": 4.33, "refractive_index_at_589_nm": 2.18, "refractive_index_at_589_nm_by_polarisation": {"across c": 2.18, "along c": 2.17}, "birefringence_at_long_wavelengths": 0.013, "birefringence_at_589_nm": 0.013, "abbe_number": 14, "onset_of_direct_absorption_at_1_per_μm_eV": 3.32, "onset_above_band_gap_eV": 0.04, "onset_of_direct_absorption_at_10_per_μm_eV": 3.97, "direct_absorption_at_589_nm_per_μm": 0, "efficiency_of_an_ideal_solar_cell_0.5_μm_thick_by_direct_absorption_percent": 2.1}, "structure": {"cell": {"a": 6.479, "c": 12.403}, "sites": [["Li", "4d", 0, 0.5, 0.25], ["Zn", "2a", 0, 0, 0], ["At", "8i", 0.2514, 0.2514, 0.1163]], "relaxed_in": "r²SCAN+rVV10", "starting_structure": "a guess, made by putting other elements into another crystal's structure, with its cell estimated from like compounds, by learned potentials and a fit to DFT's volumes"}, "ground_state": {"method": "r²SCAN+rVV10", "program": "dft", "energy_above_hull_meV_per_atom": 14, "magnetic_order": "none"}, "notes_on_the_results": {"notes": ["Every transition is moved up by 0.46 eV, which makes the least direct gap 3.28 eV, as in HSE06. That is also its band gap.", "The transition across r²SCAN+rVV10's least direct gap, at Γ, is allowed: its Kane energy 2|p|²/m is 2.91 eV, as a mean over polarisations (0.00 across c and 8.7 along c). Another strong transition lies only 0.04 eV higher, and isn't counted.", "The polarisations' onsets lie close together: their spread, from where one reaches 1 per μm to where all do, is 0.03 eV.", "Up to 10 eV, the mean ε₂, smoothed by 0.1 eV, has peaks of 3.8 at 4.3 eV, 8.2 at 6.6 eV and 7.4 at 8.1 eV.", "Spin–orbit coupling, which is left out, narrows the least direct gap by 0.98 eV, and may move the onsets by as much. The Abbe number would be lower, with the edge so near to blue light. A solar cell's efficiency could be far from this one.", "The remaining notes are on the crystal's structure and ground state.", "Another structure of this formula, one built by analogy with a form of Li₂ZnI₄, in space group Pnma, lies 10 meV per atom below the crystal."]}, "run_times": {"this_property": ["HSE06 single point with band energies (7 atoms, 32 k-points, bands at 3 k-points): 35 s on 16 vCPUs (Intel Xeon).", "r²SCAN+rVV10 single point with independent-particle optics, 2 runs (7 atoms, 75 k-points): 52 s (1 k-point for the optics, 18 empty bands) and 3.2 min (45 empty bands, k·p interpolation between the k-points) on 4 vCPUs (Intel Xeon).", "Together these used 26 vCPU-minutes."]}}